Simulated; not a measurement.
{"formula": "ZrP2Se6", "space_group": "P4_2/m", "property": "refractive index and optical absorption", "method": {"name": "r²SCAN+rVV10 by independent particles, moved to HSE06's gap, without excitons, local fields, phonons or spin–orbit coupling", "program": "dft", "known_error": "In our tests on 54 crystals with direct gaps over 1.2 eV, it missed the refractive index measured below the gap by 3% on average, while Abbe numbers were about a quarter too high, and absorption near the edge was often only half the measured."}, "notes": ["The onsets share the error of HSE06's gap. In our tests on 150 semiconductors to which it gave 1 to 4 eV, HSE06 missed the measured gap by 0.3 eV on average, and was up to about 1 eV too narrow in ionic ones.", "Coordinates of k are in the reciprocal axes of the conventional cell.", "The remaining notes are on the crystal's structure and ground state.", "The gap in r²SCAN+rVV10 is typically 20 to 30% too narrow, by our tests."], "caution": "Some of these results are doubtful; see the notes after them.", "values": {"refractive_index_at_long_wavelengths": 2.79, "electronic_permittivity": 7.81, "refractive_index_at_589_nm": 3.29, "refractive_index_at_589_nm_by_polarisation": {"across c": 3.14, "along c": 3.62}, "birefringence_at_long_wavelengths": 0.359, "birefringence_at_589_nm": 0.479, "abbe_number": null, "onset_of_direct_absorption_at_1_per_μm_eV": 1.94, "onset_above_band_gap_eV": 0.2, "onset_of_direct_absorption_at_10_per_μm_eV": 2.4, "direct_absorption_at_589_nm_per_μm": 5.8, "efficiency_of_an_ideal_solar_cell_0.5_μm_thick_by_direct_absorption_percent": 21.1}, "structure": {"cell": {"a": 6.954, "c": 10.042}, "sites": [["Zr", "2e", 0, 0, 0.25], ["P", "4j", 0.0562, 0.3486, 0], ["Se", "4j", 0.193, 0.8441, 0], ["Se", "8k", 0.2181, 0.3113, 0.1832]], "relaxed_in": "r²SCAN+rVV10", "starting_structure": "a guess, made by putting other elements into another crystal's structure, and relaxing or resizing it with learned potentials"}, "ground_state": {"method": "r²SCAN+rVV10", "program": "dft", "energy_above_hull_meV_per_atom": 13, "magnetic_order": "none"}, "notes_on_the_results": {"notes": ["Every transition is moved up by 0.48 eV, which makes the least direct gap 1.91 eV, as in HSE06. The band gap in HSE06 is 1.74 eV, and without phonons nothing is absorbed between the two.", "The transition across r²SCAN+rVV10's least direct gap, at a point near k = (0.04, 0.25, 0), is weak: its Kane energy 2|p|²/m is 0.23 eV, as a mean over polarisations (0.00 across c and 0.70 along c). The first transition at that point whose mean Kane energy is 1 eV or more lies 1.83 eV higher.", "Some polarisation reaches 1 per μm at 1.91 eV, and at 2.30 eV all of them do, a spread of 0.39 eV. By axis, it is first reached at 2.30 eV across c and 1.91 eV along c.", "Up to 9 eV, the mean ε₂, smoothed by 0.1 eV, has peaks of 6.2 at 3.0 eV and 10 at 4.8 eV.", "Light of 589 nm lies above the direct gap, so the index there is the real part of a complex one, which we haven't tested and which can change fast with the wavelength. The mean index rises by 0.2782 from 656 to 486 nm, for an Abbe number of 8.2, which doesn't count, since the crystal absorbs at or near those wavelengths.", "Sunlight (AM1.5G) offers 21.4 mA/cm² above the band gap of 1.74 eV, of which a film 500 nm thick on a mirror, with no reflection at its front, absorbs 16.0 by direct transitions. With only the radiative loss of a perfect absorber with that gap, a film's efficiency would be 21.1%.", "The remaining notes are on the crystal's structure and ground state.", "The crystal lies 13 meV per atom above another structure of this formula, one from Alexandria in space group R3."]}, "run_times": {"this_property": ["HSE06 single point with band energies (18 atoms, 32 k-points, bands at 2 k-points): 39 s on 16 vCPUs (AMD EPYC).", "r²SCAN+rVV10 single point with independent-particle optics (18 atoms, 36 k-points, 18-point k-mesh for the optics, 215 bands, k·p interpolation between the k-points): 83 s on 4 vCPUs (AMD EPYC).", "r²SCAN+rVV10 single point with independent-particle optics (18 atoms, 36 k-points, 1 k-point for the optics, 38 empty bands): 38 s on 4 vCPUs (AMD EPYC).", "Together these used 18 vCPU-minutes."]}}